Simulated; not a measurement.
{"formula": "CsTlBr4", "space_group": "P2_12_12_1", "property": "orbital make-up of the electronic states", "method": {"name": "r²SCAN+rVV10, with Löwdin's projections of the states", "program": "our DFT code", "known_error": "In our tests on 61 crystals, our DFT code and VASP agreed within 0.05 eV on a centre and 1 point on a share nine times in ten, but another choice of orbitals often changes a share by 10 to 60% of itself, and typically moves a centre by 0.1 eV, or by 0.3 for an early metal's d and 0.7 for a metal's p."}, "notes": ["Our DFT code projects the states on free atoms' orbitals, made orthogonal by Löwdin's method, and our own script averages over energy, so counts and shares are approximate.", "A shell's centre is the mean energy of the middle 80% of its filled states, over all its element's atoms, and its marks are the means around their 10% and 90% points. Its count includes its share of the bonds, so a formally empty shell has one too.", "Energies are from the valence-band top, and states are counted down to −17 eV. A shell may have gaps between its marks, so its centre is a mean and needn't be a level. Weight in a distant band can pull a mark far out, and the centre too.", "The shares of the highest filled and the lowest empty state are means over any states that are degenerate with them. Those within 0.3 eV can differ, since a flatter band nearby can outweigh that state.", "The rest of the states lies in shells that aren't named, such as most elements' outer s, or in no orbital, as between the atoms. Most metals' empty p shells aren't projected on, so their neighbours' counts and shares take in part of that weight.", "The empty d shell of Cs isn't projected on, so the other atoms' shares take in part of that weight.", "These states are calculated without spin–orbit coupling, which would split Br 4p, Cs 5p and Tl 6p.", "The remaining notes are on the crystal's structure and ground state.", "The gap of a halide in r²SCAN+rVV10 is typically 25 to 35% too narrow, by our tests."], "values": {"filled_shells": {"Cs 5p": {"electrons_per_atom": 6.0, "centre_eV": -6.55, "lower_mark_eV": -6.6, "upper_mark_eV": -6.5}, "Tl 6s": {"electrons_per_atom": 1.1, "centre_eV": -5.79, "lower_mark_eV": -11.8, "upper_mark_eV": -5.3}, "Tl 6p": {"electrons_per_atom": 1.4, "centre_eV": null, "lower_mark_eV": null, "upper_mark_eV": -1.5}, "Br 4p": {"electrons_per_atom": 5.4, "centre_eV": -1.18, "lower_mark_eV": -3.0, "upper_mark_eV": -0.3}}, "shares_within_0.3_eV_of_the_valence_band_top_percent": {"Br 4p": 98, "the rest": 1}, "shares_within_0.3_eV_of_the_conduction_band_bottom_percent": {"Br 4p": 54, "Tl 6s": 36, "Tl 6p": 1, "the rest": 9}, "shares_of_the_highest_filled_state_percent": {"Br 4p": 98, "the rest": 1}, "shares_of_the_lowest_empty_state_percent": {"Br 4p": 50, "Tl 6s": 31, "Tl 6p": 1, "the rest": 18}}, "structure": {"cell": {"a": 6.71, "b": 7.519, "c": 17.479}, "sites": [["Cs", "4a", 0.0909, 0.0413, 0.3674], ["Tl", "4a", 0.0826, 0.033, 0.6308], ["Br", "4a", 0.042, 0.0371, 0.1575], ["Br", "4a", 0.0815, 0.3022, 0.9574], ["Br", "4a", 0.0808, 0.6046, 0.7382], ["Br", "4a", 0.0891, 0.3263, 0.5507]], "relaxed_in": "r²SCAN+rVV10", "starting_structure": "a calculated one from the Materials Project"}, "ground_state": {"method": "r²SCAN+rVV10", "program": "our DFT code", "energy_above_hull_meV_per_atom": 4, "magnetic_order": "none"}, "notes_on_the_results": {"notes": ["Part of Tl 6p lies far down, among the s bands, which pull its lower mark down to −13.9 eV, and can pull its centre too, which comes out at −5.37 eV, so neither is given as a value.", "The highest energy at which Cs 5p holds most of the states is −6.46 eV, and the next band begins 0.85 eV above that."]}, "run_times": {"this_property": ["Our DFT code, r²SCAN+rVV10 single point with density of states (24 atoms, 48 k-points, 288-point k-mesh for the density of states): 2.5 min on 16 vCPUs (AMD EPYC)."]}}